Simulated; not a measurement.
{"formula": "CsTlPbBi2", "space_group": "I-4m2", "property": "band gap", "method": {"name": "HSE06, without phonons or spin–orbit coupling, but for the values that name the coupling", "program": "dft", "known_error": "In our tests HSE06 closed several narrow gaps, of up to 0.3 eV, and an optical one of 0.75 eV. A zero can also be false where the real crystal has a lower symmetry."}, "structure": {"cell": {"a": 5.402, "c": 13.393}, "sites": [["Cs", "2a", 0, 0, 0], ["Tl", "2c", 0, 0.5, 0.25], ["Pb", "2d", 0, 0.5, 0.75], ["Bi", "4e", 0, 0, 0.3839]], "relaxed_in": "r²SCAN+rVV10", "starting_structure": "a calculated one from the Alexandria database"}, "values": {"band_gap_eV": 0.0, "band_gap_with_spin_orbit_eV": 0.0}, "ground_state": {"method": "r²SCAN+rVV10", "program": "dft", "energy_above_hull_meV_per_atom": 0, "band_gap_eV": 0.0, "band_gap_with_spin_orbit_eV": 0.0, "magnetic_order": "none"}, "notes_on_the_results": {"notes": ["The valence and conduction bands overlap, by at least 0.56 eV.", "When HSE06 is made self-consistent with spin–orbit coupling, any gap is still under 0.05 eV."]}, "run_times": {"this_property": ["HSE06 single point with band energies (5 atoms, 75 k-points, bands at 7 k-points): 33 s on 16 vCPUs (Intel Xeon).", "HSE06+SOC single point with band energies (5 atoms, 75 k-points, bands at 3 k-points): 3.4 min on 16 vCPUs (Intel Xeon).", "Together these used 63 vCPU-minutes."]}}